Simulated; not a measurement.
{"material": "amorphous SiO₂/largely crystalline HfO₂ with an oxide layer of 75% B and 25% Li", "family": "dipole layers between amorphous silica and largely crystalline hafnia", "design": {"dopant": "Li", "codopant": "B", "share": 75}, "added_cations_1e14_per_cm2": {"B": 5.44, "Li": 1.81}, "method": "Learned potentials made this structure. NEP89 quenched the two films, and PET-MAD relaxed them, and then, with every mass set to 25 u, melted the middle of the stack at 5000 K, held it at 3200 K for 4.5 ps, cooled it to 1400 K in 9 ps and then to 100 K, and relaxed it. r²SCAN at 500 eV (PAW, Γ point, dipole correction) then relaxed it for up to 12 steps, towards 0.12 eV/Å. Atoms tagged 0 stayed where the potentials put them, and those tagged 2 moved as one body. The undoped stacks' and crystalline oxides' values were calculated beforehand in the DFT code, with the same PAW files. A threshold shift is the vacuum step of a blank, which is the same stack with a layer of HfO₂, less this stack's.", "check_against_measurements": "This method missed its check: for six elements, differences between mean shifts were 0.32 V off, where 0.25 was allowed and predicting no change gives 0.44. That supports a large change's direction, and not its size. The other quantities are unchecked. No measured shift was compared for B. No measured shift was compared for Li.", "limits": "There is no silicon channel, gate metal or fixed charge, and the layer was put at the interface by hand. The potentials have no explicit long-range electrostatics. PET-MAD's energies favour large dipoles more than r²SCAN's do, so it probably exaggerates differences between layers. The slab's free faces can set its gap. The melt's height is fixed by an assumed volume for each oxide, which the added thickness mostly repeats.", "note": "This is one small glass. Its step scatters from glass to glass by 0.6 to 1.2 V, depending on the layer, so only the mean of many is a prediction. A state's shares are as the DFT code divides it among the atoms, and another division would give other shares.", "zero_of_the_shifts": "The blank only adds HfO₂ to HfO₂, which should shift nothing, yet its vacuum step lies 0.26 ± 0.05 V from that of the stack with no layer, for an unknown cause. So the zero of these shifts is unsure by about that much, and those from the blank were mostly more negative than the measured ones.", "threshold_shift_of_all_cells_V": {"mean": -0.619, "standard_error": 0.096, "cells": 128, "mean_from_the_stack_with_no_layer": -0.355}, "r2SCAN": {"vacuum_step_hafnia_less_silica_eV": -1.997, "slab_gap_eV": 4.342, "highest_filled_state_shares": {"Si": 0.0, "O": 0.95, "Hf": 0.04, "B": 0.01, "Li": 0.0}, "lowest_empty_state_shares": {"Si": 0.0, "O": 0.39, "Hf": 0.6, "B": 0.0, "Li": 0.0}, "threshold_shift_V": 0.303, "largest_force_left_eV_per_angstrom": 0.078, "dopants": {"B": {"effective_coordination_number": 2.95, "oxygen_bond_angstrom": 1.372, "share_of_its_oxygens_on_Si": 0.19, "share_of_its_oxygens_on_Hf": 0.69}, "Li": {"effective_coordination_number": 3.95, "oxygen_bond_angstrom": 2.046, "share_of_its_oxygens_on_Si": 0.14, "share_of_its_oxygens_on_Hf": 0.86}}, "Si_O_Si_bridges": 44, "oxygens_on_one_Si": 8, "O_O_bonds": 0}, "structure_from_the_learned_potentials": {"cell_angstrom": [10.5, 10.5, 28.0], "elements": "Si O O O O O Si O O O O O Si Si O Si O O O Si O O O Si O Si Si Si O O Si Si O Si Si Si O O O Si Si O Si O O Si O O O O O Si O Si O O O O Si O Si O Si O O O O O O O O O O O O O O O Hf Hf O O O O O Hf Hf Hf Hf O O O O O O O Hf O Hf Hf O Hf O Hf Hf O O O O O Hf O O O O O O Hf O O O Hf O O Hf Hf O Hf O O Hf O Hf Hf O Hf O O O O O O Hf Hf O O O O O B Li O O B O B O O B B Li B", "tags": "110111110011111110000100100001110110001000001000001010101010001011100111111222121221212111212211212222212221112112122112121111122212212211122211111111111111111111", "positions_angstrom": [[10.179, 2.09, 11.518], [0.891, 5.832, 12.425], [5.498, 1.942, 7.61], [5.374, 7.901, 11.824], [8.727, 1.474, 11.91], [3.614, 7.739, 9.855], [2.492, 6.777, 9.218], [7.174, 3.498, 17.646], [8.62, 5.064, 6.51], [3.021, 6.167, 7.816], [3.464, 1.314, 12.198], [7.573, 3.537, 10.819], [4.932, 8.515, 10.386], [7.366, 2.396, 11.969], [3.606, 6.013, 12.259], [5.563, 0.306, 15.542], [6.11, 5.558, 11.209], [2.45, 4.68, 5.607], [6.457, 4.384, 7.839], [3.416, 8.642, 6.071], [3.221, 0.674, 7.25], [8.026, 5.718, 9.22], [1.993, 8.897, 6.867], [6.089, 3.212, 6.787], [2.98, 8.758, 15.871], [8.752, 9.887, 7.132], [2.376, 6.126, 6.301], [6.188, 8.374, 7.622], [5.011, 3.895, 5.784], [3.966, 1.792, 9.735], [2.262, 5.282, 11.745], [4.57, 1.079, 11.07], [9.232, 0.253, 5.832], [7.625, 5.16, 10.716], [9.976, 5.002, 12.545], [0.744, 7.982, 7.393], [3.233, 3.182, 7.602], [9.786, 8.64, 7.304], [1.113, 7.599, 8.928], [7.53, 5.58, 7.626], [8.826, 3.444, 6.411], [0.48, 1.343, 7.45], [0.002, 1.269, 5.89], [3.533, 9.895, 5.04], [2.166, 5.527, 10.161], [3.462, 3.5, 6.003], [7.404, 2.807, 5.94], [4.726, 8.61, 7.004], [8.807, 0.345, 8.451], [3.287, 2.171, 5.096], [9.171, 4.492, 16.674], [3.953, 1.818, 8.151], [0.901, 1.596, 12.478], [2.821, 0.724, 5.643], [2.471, 3.708, 11.991], [9.991, 2.781, 5.483], [6.029, 1.579, 11.546], [9.069, 2.975, 7.953], [5.186, 6.358, 12.271], [6.768, 6.92, 7.204], [9.789, 1.638, 8.51], [0.836, 6.633, 6.463], [2.343, 2.3, 12.757], [7.237, 9.408, 6.958], [4.613, 10.039, 10.675], [10.456, 1.748, 9.962], [10.183, 3.69, 11.625], [3.229, 7.18, 5.39], [1.272, 0.677, 5.129], [8.698, 5.734, 11.829], [7.3, 2.962, 13.488], [6.084, 8.446, 9.238], [0.782, 4.929, 19.181], [1.256, 6.628, 17.296], [0.822, 0.468, 15.469], [10.082, 5.368, 22.91], [2.025, 5.374, 22.95], [7.593, 3.626, 21.142], [7.826, 3.008, 15.408], [0.877, 0.118, 22.53], [3.635, 1.994, 19.346], [10.119, 3.617, 20.953], [2.026, 8.867, 22.95], [6.065, 9.246, 15.522], [4.826, 5.38, 22.891], [0.37, 0.086, 18.942], [3.457, 8.872, 21.415], [2.347, 3.56, 18.532], [7.5, 5.564, 17.365], [0.901, 8.568, 18.993], [4.828, 1.879, 22.893], [2.343, 4.933, 14.965], [10.119, 7.12, 20.954], [4.868, 7.124, 20.933], [8.882, 1.788, 19.286], [3.704, 8.855, 19.312], [8.71, 5.375, 21.438], [5.647, 6.113, 13.823], [8.709, 1.876, 21.437], [0.877, 7.12, 22.532], [7.595, 7.127, 21.142], [6.118, 0.128, 22.525], [4.827, 8.877, 22.889], [2.761, 0.197, 15.748], [0.878, 3.619, 22.532], [2.339, 0.12, 21.132], [4.867, 3.623, 20.937], [2.239, 10.408, 17.802], [6.605, 7.193, 16.464], [4.109, 6.877, 17.608], [6.119, 3.626, 22.524], [8.743, 5.335, 19.206], [9.041, 7.108, 17.39], [7.267, 5.377, 22.954], [2.64, 2.637, 14.346], [2.341, 3.623, 21.135], [10.082, 8.876, 22.909], [0.496, 5.225, 15.692], [5.769, 5.49, 18.608], [2.029, 1.869, 22.949], [6.189, 1.458, 18.967], [6.119, 7.127, 22.522], [3.504, 5.246, 19.272], [6.201, 9.5, 18.44], [2.501, 8.185, 17.724], [7.775, 0.213, 18.423], [8.361, 8.643, 15.72], [3.458, 1.872, 21.418], [7.27, 1.879, 22.96], [7.591, 0.129, 21.143], [5.467, 3.312, 18.768], [7.267, 8.879, 22.955], [3.457, 5.375, 21.417], [4.532, 0.15, 18.815], [2.338, 7.122, 21.13], [8.709, 8.878, 21.436], [8.903, 9.347, 19.3], [9.46, 1.939, 15.618], [0.914, 2.087, 18.984], [4.866, 0.126, 20.936], [10.087, 1.869, 22.906], [10.117, 0.116, 20.95], [10.431, 6.745, 18.864], [9.856, 3.536, 18.567], [6.816, 1.286, 15.815], [9.826, 4.596, 14.107], [4.55, 0.562, 16.842], [4.548, 4.085, 14.549], [4.048, 3.542, 17.436], [3.183, 3.928, 14.66], [4.726, 7.655, 15.803], [6.616, 4.764, 15.507], [4.38, 0.394, 14.47], [10.178, 0.886, 16.048], [10.132, 7.064, 15.286], [9.249, 7.63, 16.082], [0.989, 3.687, 17.042], [9.714, 0.256, 17.248], [4.429, 5.878, 18.441], [7.037, 8.358, 15.931], [5.513, 7.895, 19.202], [5.58, 4.989, 14.626]]}, "structure_after_r2SCAN": {"cell_angstrom": [10.5, 10.5, 28.0], "elements": "Si O O O O O Si O O O O O Si Si O Si O O O Si O O O Si O Si Si Si O O Si Si O Si Si Si O O O Si Si O Si O O Si O O O O O Si O Si O O O O Si O Si O Si O O O O O O O O O O O O O O O Hf Hf O O O O O Hf Hf Hf Hf O O O O O O O Hf O Hf Hf O Hf O Hf Hf O O O O O Hf O O O O O O Hf O O O Hf O O Hf Hf O Hf O O Hf O Hf Hf O Hf O O O O O O Hf Hf O O O O O B Li O O B O B O O B B Li B", "tags": "110111110011111110000100100001110110001000001000001010101010001011100111111222121221212111212211212222212221112112122112121111122212212211122211111111111111111111", "positions_angstrom": [[10.107, 2.154, 11.481], [0.836, 5.886, 12.358], [5.498, 1.942, 7.61], [5.331, 7.969, 11.818], [8.658, 1.538, 11.872], [3.6, 7.735, 9.847], [2.482, 6.773, 9.209], [7.112, 3.484, 17.48], [8.62, 5.064, 6.51], [3.021, 6.167, 7.816], [3.318, 1.296, 12.128], [7.452, 3.585, 10.851], [4.899, 8.543, 10.36], [7.27, 2.406, 11.96], [3.551, 6.081, 12.249], [5.586, 0.294, 15.434], [6.032, 5.638, 11.127], [2.45, 4.68, 5.607], [6.457, 4.384, 7.839], [3.416, 8.642, 6.071], [3.221, 0.674, 7.25], [8.018, 5.72, 9.214], [1.993, 8.897, 6.867], [6.089, 3.212, 6.787], [2.974, 8.807, 15.651], [8.752, 9.887, 7.132], [2.376, 6.126, 6.301], [6.188, 8.374, 7.622], [5.011, 3.895, 5.784], [3.941, 1.839, 9.732], [2.226, 5.324, 11.728], [4.489, 1.085, 11.057], [9.232, 0.253, 5.832], [7.552, 5.199, 10.696], [9.924, 5.048, 12.444], [0.744, 7.982, 7.393], [3.233, 3.182, 7.602], [9.786, 8.64, 7.304], [1.103, 7.592, 8.928], [7.53, 5.58, 7.626], [8.826, 3.444, 6.411], [0.48, 1.343, 7.45], [0.002, 1.269, 5.89], [3.533, 9.895, 5.04], [2.161, 5.514, 10.14], [3.462, 3.5, 6.003], [7.404, 2.807, 5.94], [4.726, 8.61, 7.004], [8.807, 0.345, 8.451], [3.287, 2.171, 5.096], [9.112, 4.48, 16.531], [3.953, 1.818, 8.151], [0.791, 1.699, 12.498], [2.821, 0.724, 5.643], [2.43, 3.756, 12.022], [9.991, 2.781, 5.483], [5.942, 1.578, 11.545], [9.069, 2.975, 7.953], [5.129, 6.419, 12.217], [6.768, 6.92, 7.204], [9.789, 1.638, 8.51], [0.836, 6.633, 6.463], [2.263, 2.328, 12.728], [7.237, 9.408, 6.958], [4.536, 10.061, 10.613], [10.448, 1.738, 9.963], [10.116, 3.761, 11.483], [3.229, 7.18, 5.39], [1.272, 0.677, 5.129], [8.615, 5.784, 11.81], [7.169, 2.898, 13.501], [6.074, 8.46, 9.239], [0.716, 4.955, 19.006], [1.204, 6.645, 17.099], [0.821, 0.483, 15.238], [9.983, 5.384, 22.703], [1.926, 5.39, 22.743], [7.494, 3.642, 20.935], [7.796, 2.982, 15.386], [0.778, 0.134, 22.323], [3.566, 2.01, 19.147], [10.021, 3.633, 20.746], [1.927, 8.883, 22.743], [6.008, 9.217, 15.364], [4.728, 5.396, 22.684], [0.278, 0.101, 18.742], [3.359, 8.888, 21.208], [2.272, 3.576, 18.359], [7.445, 5.586, 17.215], [0.838, 8.595, 18.781], [4.729, 1.895, 22.686], [2.304, 4.91, 14.846], [10.02, 7.136, 20.747], [4.769, 7.14, 20.726], [8.81, 1.783, 19.06], [3.607, 8.872, 19.106], [8.611, 5.391, 21.231], [5.617, 6.136, 13.752], [8.611, 1.891, 21.23], [0.779, 7.136, 22.325], [7.496, 7.143, 20.935], [6.019, 0.144, 22.318], [4.728, 8.893, 22.682], [2.766, 0.254, 15.529], [0.78, 3.635, 22.325], [2.24, 0.136, 20.925], [4.768, 3.639, 20.73], [2.189, 10.447, 17.574], [6.558, 7.192, 16.322], [4.047, 6.912, 17.43], [6.021, 3.642, 22.318], [8.672, 5.356, 19.028], [9.008, 7.09, 17.179], [7.168, 5.393, 22.747], [2.644, 2.601, 14.318], [2.243, 3.639, 20.928], [9.984, 8.892, 22.702], [0.447, 5.224, 15.54], [5.692, 5.489, 18.415], [1.93, 1.885, 22.742], [6.115, 1.466, 18.796], [6.021, 7.143, 22.315], [3.422, 5.272, 19.068], [6.122, 9.519, 18.233], [2.432, 8.232, 17.486], [7.678, 0.263, 18.114], [8.308, 8.632, 15.532], [3.36, 1.888, 21.211], [7.171, 1.895, 22.753], [7.492, 0.145, 20.936], [5.389, 3.312, 18.594], [7.168, 8.894, 22.748], [3.359, 5.39, 21.21], [4.458, 0.158, 18.626], [2.24, 7.138, 20.923], [8.61, 8.894, 21.229], [8.816, 9.41, 19.045], [9.471, 1.976, 15.437], [0.849, 2.103, 18.833], [4.767, 0.141, 20.729], [9.988, 1.885, 22.699], [10.019, 0.132, 20.744], [10.381, 6.767, 18.668], [9.798, 3.537, 18.41], [6.917, 1.131, 15.904], [9.799, 4.569, 13.981], [4.516, 0.603, 16.669], [4.527, 4.093, 14.462], [3.977, 3.56, 17.251], [3.173, 3.914, 14.593], [4.684, 7.658, 15.611], [6.605, 4.772, 15.389], [4.479, 0.478, 14.304], [10.188, 0.905, 15.834], [10.09, 7.069, 15.07], [9.207, 7.624, 15.872], [0.926, 3.684, 16.885], [9.715, 0.263, 17.014], [4.357, 5.889, 18.242], [6.992, 8.346, 15.769], [5.39, 7.908, 18.944], [5.56, 4.994, 14.526]]}, "run_times": ["melt and quench of 2 cells with the learned potential PET-MAD, 64 runs (162 atoms): 2,270 to 5,914 s each on 4 vCPUs (AMD EPYC, Intel Xeon).", "r²SCAN relaxation, 128 runs (162 atoms): 100 to 643 s each on 16 vCPUs (AMD EPYC, Intel Xeon).", "HSE06 single point, 4 runs (162 atoms): 391 to 588 s each on 16 vCPUs (AMD EPYC)."]}